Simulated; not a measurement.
{"formula": "BaCrO4", "space_group": "Pnma", "property": "Seebeck coefficient against doping and temperature", "of": {"carriers": "electrons"}, "method": {"name": "Boltzmann equation at a constant relaxation time, on r²SCAN's bands with spin–orbit coupling", "program": "The DFT code and BoltzTraP2 26.3.1", "known_error": "In our only tests with gaps over 1 eV in r²SCAN, on three oxides and TiCoSb, whose gaps reach 2.2 eV, it fell short of all 14 measured coefficients, typically by a third. Our checks add no k-points between the lines that a note describes, so a value can occasionally be off by several times what they show, above all where many bands cross near an edge, as in a supercell."}, "notes": ["Each mass is that of one parabolic band with as many electrons and the same conductivity or Seebeck coefficient.", "The values without an axis are for grains of all orientations side by side.", "While one sign of carrier conducts, the coefficient depends on how the relaxation time changes with energy, and not on its length. The second set of values has scattering in proportion to the density of states, which in doped crystals missed measurements by more, nearly always falling short, and sometimes had the wrong sign.", "Doping only moves the Fermi level in the static crystal's bands, which is crude at 10²¹ per cm³. Phonon drag and polarons are left out, and whether the crystal can be so doped or so heated isn't calculated.", "The remaining notes are on the crystal's structure and ground state.", "In a chromate or an alkali metal's vanadate, the gap in r²SCAN can be too wide, as four were by 15 to 23% in our tests."], "caution": "Some of these results are doubtful; see the notes after them.", "structure": {"cell": {"a": 9.104, "b": 5.534, "c": 7.335}, "sites": [["Ba", "4c", 0.1836, 0.25, 0.1558], ["Cr", "4c", 0.058, 0.25, 0.6938], ["O", "4c", 0.1824, 0.25, 0.5335], ["O", "4c", 0.3908, 0.25, 0.8858], ["O", "8d", 0.0815, 0.0092, 0.8222]], "relaxed_in": "r²SCAN", "starting_structure": "a calculated one from the Materials Project"}, "values": {"net_doping_per_cm3": [1e+18, 1e+19, 1e+20, 1e+21], "seebeck_coefficient_microvolt_per_K": {"300 K": [-800, -602, -405, -215], "600 K": [-861, -663, -464, -266], "900 K": [-882, -684, -486, -286]}, "seebeck_coefficient_with_scattering_by_density_of_states_microvolt_per_K": {"300 K": [-720, -522, -327, -154], "600 K": [-830, -631, -434, -241], "900 K": [-869, -670, -472, -275]}, "seebeck_coefficient_by_axis_microvolt_per_K": {"a": {"300 K": [-779, -581, -383, -188], "600 K": [-829, -631, -432, -233], "900 K": [-854, -655, -457, -257]}, "b": {"300 K": [-831, -633, -437, -256], "600 K": [-894, -695, -497, -298], "900 K": [-903, -705, -506, -306]}, "c": {"300 K": [-800, -601, -403, -208], "600 K": [-850, -651, -453, -254], "900 K": [-877, -678, -480, -281]}}, "conductivity_over_relaxation_time_1e18_per_ohm_m_s": {"300 K": [0.0031, 0.031, 0.3, 2.8], "600 K": [0.0021, 0.021, 0.21, 2.1], "900 K": [0.0017, 0.017, 0.16, 1.6]}, "conductivity_over_relaxation_time_by_axis_1e18_per_ohm_m_s": {"a": {"300 K": [0.0041, 0.041, 0.4, 3.6], "600 K": [0.0023, 0.023, 0.22, 2.1], "900 K": [0.0015, 0.015, 0.15, 1.4]}, "b": {"300 K": [0.0029, 0.029, 0.29, 2.7], "600 K": [0.0027, 0.027, 0.27, 2.7], "900 K": [0.0024, 0.024, 0.24, 2.3]}, "c": {"300 K": [0.0022, 0.022, 0.22, 2.1], "600 K": [0.0015, 0.015, 0.15, 1.4], "900 K": [0.0011, 0.011, 0.11, 1.0]}}, "fermi_level_above_the_conduction_band_bottom_eV": {"300 K": [-0.18, -0.12, -0.06, 0.01], "600 K": [-0.42, -0.3, -0.18, -0.05], "900 K": [-0.67, -0.49, -0.31, -0.13]}, "conductivity_mass_in_electron_masses": {"300 K": [9.2, 9.2, 9.3, 10], "600 K": [13, 13, 13, 14], "900 K": [17, 17, 17, 18]}, "seebeck_mass_in_electron_masses": {"300 K": [11, 11, 11, 11], "600 K": [8.6, 8.6, 8.6, 8.3], "900 K": [6.8, 6.8, 6.8, 6.5]}, "highest_power_factor_over_relaxation_time_1e10_W_per_m_K2_s": {"300 K": 13, "600 K": 15, "900 K": 13}, "doping_at_that_power_factor_per_cm3": {"300 K": 1e+21, "600 K": 1e+21, "900 K": 1e+21}, "seebeck_coefficient_at_that_power_factor_microvolt_per_K": {"300 K": -215, "600 K": -266, "900 K": -286}, "gap_of_these_bands_eV": 3.24}, "ground_state": {"method": "r²SCAN", "program": "dft", "energy_above_hull_meV_per_atom": 0, "magnetic_order": "none"}, "notes_on_the_results": {"notes": ["The electrons are so heavy that they may hop rather than move in bands, which the calculation assumes.", "The bands have a gap of 3.24 eV, against a gap of 3.24 eV without spin–orbit coupling.", "Within 0.3 eV of their bottom, the conduction bands have minima at Γ (one valley), at the zone-boundary point k = (0, 0.5, 0.5) (one valley, 0.04 eV higher), at the zone-boundary point k = (0, 0, 0.5) (one valley, 0.05 eV higher), at Γ (one valley, 0.07 eV higher) and further off at other points. Here k is in the reciprocal axes of the conventional cell. Valleys with a barrier of under 15 meV between them count as one. Where two bands cross, the interpolation can make the crossing look like a valley.", "The sums count the calculated bands' states within 1.2 eV of the band edges, with BoltzTraP2's limit on the Fermi function's argument (fd._FD_XMAX) set to 60. For the second set, our script finds the mean squared velocity at each energy in bins of 0.005 meV, on up to eight randomly shifted k-meshes.", "BoltzTraP2 interpolated the bands from 288 k-points that symmetry leaves distinct, and misses further points near the edges by about 2 meV. The crystal's lattice planes lie up to 9.1 Å apart, so each k-point near a band edge was put on a line of 16 across the zone, at right angles to those planes. As a check, the sums were repeated with lines of half as many, and with a Fourier series that is smoother from one line to the next, each time with other random shifts. That changes the given tables of Seebeck coefficients and conductivities by 5% or less, with a coefficient's size taken as at least 86 μV/K and at most 500.", "The highest power factor is sought among the dopings of 10¹⁷ to 10²¹ per cm³ that give the coefficient the carriers' own sign, and leave the Fermi level within 0.5 eV of the gap. At 300, 600 and 900 K it is still rising at one of those limits."]}, "run_times": {"this_property": ["r²SCAN+SOC single point with band energies, 2 runs (24 atoms, 24 k-points): 17 s (bands at 30 k-points) and 43 s (bands at 52 k-points) on 16 vCPUs (AMD EPYC).", "r²SCAN+SOC single point with band energies, 2 runs (24 atoms, 24 k-points, bands at 120 k-points): 1.8 to 2.6 min each on 16 vCPUs (Intel Xeon).", "BoltzTraP2, band interpolation and Boltzmann transport, 3 runs (24 atoms, 24 bands): from 17 s (160 irreducible k-points) to 25 s (288 irreducible k-points) on 4 vCPUs (AMD EPYC), summing to 63 s.", "BoltzTraP2, band interpolation and search for valleys (24 atoms, 24 bands, 54 irreducible k-points): 3 s on 4 vCPUs (AMD EPYC).", "Together these used 90 vCPU-minutes."]}}